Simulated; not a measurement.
{"formula": "Cr2ZrO7", "space_group": "Pnnm", "property": "electric field gradients and quadrupole couplings", "method": {"name": "r²SCAN+U (U = 1 eV on Cr)", "program": "dft", "known_error": "In our tests on 74 crystals, none a known magnet or with a U, 83 quadrupole couplings lay typically 10% from the measured ones, but small ones can be far off, and in four salts with nearly degenerate d orbitals Fe's Mössbauer splittings were mostly 1.6 to 3 times too large."}, "notes": ["The gradients are for atoms at rest. Vzz is the tensor's principal value of largest size. A coupling is the size of eQVzz/h, for the isotope's tabulated quadrupole moment Q (Stone, IAEA, INDC(NDS)-0833, 2021). A site's number counts its element's sites in the structure's order.", "The gradients are those of the magnetic state, whose order, uneven filling of the orbitals or slight distortion can give a site a gradient or an asymmetry that the structure's symmetry forbids. Where it makes a site's atoms differ, the largest is given. An NQR line leaves out the hyperfine field of that order, which would split it.", "The remaining notes are on the crystal's structure and ground state.", "r²SCAN+U can choose the wrong magnetic order, or give one to a crystal that really has none."], "caution": "Some of these results are doubtful; see the notes after them.", "values": {"sites": {"Cr": {"Vzz_1e21_V_per_m2": 0.35, "asymmetry": 0.26, "isotope": "53Cr", "quadrupole_coupling_size_MHz": 1.28, "highest_NQR_line_MHz": 0.646}, "Zr": {"Vzz_1e21_V_per_m2": 0.5, "asymmetry": 0.68, "isotope": "91Zr", "quadrupole_coupling_size_MHz": 2.11, "highest_NQR_line_MHz": 0.588}, "O1": {"Vzz_1e21_V_per_m2": 5.08, "asymmetry": 0.03, "Vzz_axis": "towards a neighbouring Cr", "isotope": "17O", "quadrupole_coupling_size_MHz": 3.14, "highest_NQR_line_MHz": 0.943}, "O2": {"Vzz_1e21_V_per_m2": 4.24, "asymmetry": 0.01, "Vzz_axis": "towards a neighbouring Cr", "isotope": "17O", "quadrupole_coupling_size_MHz": 2.63, "highest_NQR_line_MHz": 0.788}, "O3": {"Vzz_1e21_V_per_m2": 4.2, "asymmetry": 0.04, "Vzz_axis": "towards a neighbouring Cr", "isotope": "17O", "quadrupole_coupling_size_MHz": 2.6, "highest_NQR_line_MHz": 0.78}}}, "structure": {"cell": {"a": 7.205, "b": 8.91, "c": 5.695}, "sites": [["Cr", "4g", 0.1949, 0.3885, 0], ["Zr", "2a", 0, 0, 0], ["O", "2c", 0, 0.5, 0], ["O", "4g", 0.1279, 0.209, 0], ["O", "8h", 0.1823, 0.9272, 0.2584]], "relaxed_in": "r²SCAN+U (U = 1 eV on Cr)", "starting_structure": "a calculated one from the Open Quantum Materials Database"}, "ground_state": {"method": "r²SCAN+U", "program": "dft", "energy_above_hull_meV_per_atom": 119, "magnetic_order": "ferromagnetic"}, "notes_on_the_results": {"notes": ["By Löwdin's projections, O1's p orbital along the axis of Vzz holds 1.51 electrons, and the two across it 1.64 each on average; O2's p orbital along the axis of Vzz holds 1.52 electrons, and the two across it 1.66 each on average; O3's p orbital along the axis of Vzz holds 1.52 electrons, and the two across it 1.66 each on average. These counts move charge from anions to cations, so they compare only between sites with like neighbours, and to about 0.03 electron. In our tests an imbalance of under 0.2 electron followed the gradient poorly.", "At Cr and Zr, a coarser mesh of k-points may change the gradient by up to a quarter, or by 0.04 × 10²¹ V/m² where it is small.", "The remaining notes are on the crystal's structure and ground state.", "The gap depends on the magnetic order: on the k-points of the final runs in r²SCAN+U, an order with opposed spins at +5.0 meV per Cr has a gap of about 0.4 eV, where the given order has none.", "The electrons with a U may settle in several states, and this is the lowest that a search found in this cell.", "The crystal comes out as a metal with its U, which suits insulators: a U favours moments, and an order of charges or orbitals that would open a gap can be missed."]}, "run_times": {"this_property": ["r²SCAN+U single point with electric field gradients, 2 runs (20 atoms, spin-polarised): 47 s (240 k-points) and 76 s (480 k-points) on 16 vCPUs (AMD EPYC).", "r²SCAN+U single point (20 atoms, 384 k-points, spin-polarised): 73 s on 16 vCPUs (AMD EPYC).", "Together these used 52 vCPU-minutes."]}}